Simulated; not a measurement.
{"step": "N–H + H′₂ → N–H′ + HH′", "site": "a dangling bond on N, backed by two Si", "place": "4.6 Å into the amorphous Si₄O₅N₂ from interface 2, Si(001) under Si₄O₅N₂", "stack": "Si₄O₅N₂ on Si(001)", "series": ["the step X–H + H′₂ → X–H′ + HH′ (X is the site's own atom), at the dangling bonds in a stack of Si₄O₅N₂ on Si(001)"], "model": "The clean cell has 236 atoms and is 11.5 × 11.5 Å in the plane. It repeats 18 Å of Si and 11 Å of amorphous Si₄O₅N₂, with no vacuum. In the plane the Si has r²SCAN's lattice constant (a = 5.444 Å). The film is one small, fully bonded network of about 2.4 g/cm³, which stands in for the glass. The channel's atoms with one, two and three bonds to O or N number 4, 4 and 1 at interface 1, and 4, 5 and 3 at interface 2. The cell is one of 48 networks that were annealed by switching bonds under a model of springs, with six H atoms on chosen sorts of site. The learned potential PET-MAD relaxed the lowest, and r²SCAN chose among eight for a low energy, a clean gap, a small field in the channel and a usual density. The cell was aged until 47 anneals and pushes with PET-MAD proposed nothing that r²SCAN put 0.01 eV lower. r²SCAN then relaxed its atoms and its period. A real interface has many local structures, and this is only one.", "method": "Plane-wave PAW DFT in our DFT code, with waves that fade out about a cutoff of 510 eV and end at 561, the one k-point (¼, ¼, ¼) and 0.01 eV of Gaussian smearing. A model of springs sketched routes for this step, with its possible partners and the sides from which they meet. PET-MAD and another learned potential followed those, and proposed 2 routes. The meta-GGA r²SCAN took a single point at each one's top, and relaxed the ends of each, with all atoms free in a fixed lattice. It ran a climbing-image nudged elastic band of five inner images on 1 of them. The screened hybrid HSE06 then relaxed that route's ends and band again. The values in the double range-separated hybrid HISS are single points on HSE06's structures. The values in r²SCAN+rVV10 and the GGA RPBE are single points on r²SCAN's structures. The periodic images of each stage's fitted dipole are removed by this study's own model of layered dielectrics. Every functional's start, top and end were solved with a search for lower electronic states. This is one step at one site of one model, and another mechanism can be lower. The energies have no vibrations, tunnelling or temperature.", "known_errors": "Against 10 measured activation energies of H₂'s reaction with dangling bonds and of the H's loss, with zero-point terms, HSE06 was 0.35 eV off on average (16% of their size). That missed our marks, but beat predicting no change between like cases. The others' mean misses were: HISS 0.36 eV (17%), r²SCAN 0.39 eV (18%). At the Si and Ge of a channel, its barriers counted from H₂ in the gas were on average 0.33 eV too low (21%), and its energies to free an H atom 0.48 eV too high (18%). Some of the measured barriers count from H₂ dissolved in the oxide, which could move that first error by 0.1 eV (6%) either way. Those are all in Si, SiGe, SiC or SiO₂, and no other material's, passivant's or step's energy was checked. In 162 cases drawn at random, a wider search from another seed found a top over 0.1 eV lower in r²SCAN for 11, by up to 1.05 eV (65% of its barrier). In 124 cases, VASP's r²SCAN barrier on the same structures differed by 0.01 eV on average (0.9%).", "notes": ["In r²SCAN another route's start, with the reactants placed otherwise, lies 0.09 eV under this one's, so the barrier from there is that much higher."], "conventions": "The reaction energy is the end's less the start's. Each is this route's own local minimum, with the reactants or the products side by side, and their lowest form can lie well under it. Atoms keep their numbers in the clean stack, but for added ones and the site's own H, which follow those, and z runs across the layers. Each near atom is given in one periodic image, so a bond may cross the cell's edge. An IAO charge is an atom's charge in our DFT code's intrinsic atomic orbitals.", "bonds_in_HSE06": {"broken": ["N143–H237", "H238–H239"], "formed": ["N143–H238", "H237–H239"]}, "barrier_eV": {"HSE06": 3.13, "HISS": 3.39, "r²SCAN": 3.07, "r²SCAN+rVV10": 3.06, "RPBE": 2.94}, "reverse_barrier_eV": {"HSE06": 3.13, "HISS": 3.38, "r²SCAN": 3.07, "r²SCAN+rVV10": 3.06, "RPBE": 2.94}, "reaction_energy_eV": {"HSE06": 0.0, "HISS": 0.0, "r²SCAN": 0.0, "r²SCAN+rVV10": 0.0, "RPBE": 0.0}, "eV over the neutral passivated site alone and H₂ in the gas": {"start": {"HSE06": 0.13, "HISS": 0.1, "r²SCAN": 0.06, "r²SCAN+rVV10": -0.04, "RPBE": 0.37}, "top": {"HSE06": 3.26, "HISS": 3.48, "r²SCAN": 3.13, "r²SCAN+rVV10": 3.02, "RPBE": 3.31}, "end": {"HSE06": 0.13, "HISS": 0.1, "r²SCAN": 0.06, "r²SCAN+rVV10": -0.04, "RPBE": 0.37}}, "agreement_of_the_functionals": {"spread_of_the_barrier": "0.45 eV, or 14% of HSE06's barrier", "all_give_the_reaction_energy_one_sign": true}, "paths": {"HSE06": {"distance_along_it_angstrom": [0.0, 0.81, 1.83, 3.08, 4.42, 5.47, 6.5], "uncorrected_energy_eV": [0.0, 0.04, 0.19, 3.13, 0.05, 0.02, 0.0], "lengths_angstrom": {"N143–H237": [1.01, 1.01, 1.01, 1.44, 2.61, 3.32, 3.01], "N143–H238": [3.01, 2.84, 2.52, 1.43, 1.01, 1.01, 1.01], "H237–H239": [2.15, 2.04, 1.85, 1.01, 0.74, 0.74, 0.74], "H238–H239": [0.74, 0.74, 0.74, 1.01, 2.16, 2.08, 2.17]}}, "r²SCAN": {"distance_along_it_angstrom": [0.0, 1.41, 2.69, 4.19, 5.14, 6.12, 7.18], "uncorrected_energy_eV": [0.0, 0.18, 3.07, 0.03, 0.01, 0.02, 0.0], "lengths_angstrom": {"N143–H237": [1.01, 1.02, 1.45, 2.75, 2.99, 3.38, 3.06], "N143–H238": [3.05, 2.53, 1.45, 1.01, 1.01, 1.01, 1.01], "H237–H239": [2.2, 1.9, 1.01, 0.74, 0.74, 0.74, 0.74], "H238–H239": [0.74, 0.74, 1.01, 2.2, 2.24, 2.22, 2.21]}}}, "hydrogen's_vibrations_in_r²SCAN": {"moving_atoms_with_all_others_held": ["H237", "H238", "H239"], "harmonic_modes_per_cm": {"start": [207, 227, 273, 343, 358, 443, 1088, 3444, 4406], "top": ["2587i", 221, 398, 812, 839, 1281, 1419, 2128, 2523], "end": [205, 228, 267, 342, 358, 441, 1087, 3446, 4407]}, "zero_point_energy_to_add_eV": {"barrier": {"H": -0.072, "D": -0.051}, "reverse_barrier": {"H": -0.072, "D": -0.051}, "reaction_energy": {"H": -0.001, "D": 0.0}}}, "rates": {"about": "Estimates as (kT/h) exp(−barrier/kT), with any zero-point term above, and with no entropy or tunnelling. They are for atoms that already lie as at that end, so the supply of a reactant isn't in them. A barrier under 0.15 eV has none, nor has a path with no top between its ends, or an end that is held or that lies over a dip. The isotope ratio is from the harmonic partition functions of the modes above. An error of 0.1 eV is a factor of 18 at 125 °C, and of 6 at 400 °C.", "forward at 125 °C": {"log10_per_second": {"HSE06": -25.8, "HISS": -29.1, "r²SCAN": -25.0, "r²SCAN+rVV10": -24.9, "RPBE": -23.4}, "spread_in_decades": 5.7, "rate_over_that_with_D_for_every_moving_H": 3.6}, "forward at 400 °C": {"log10_per_second": {"HSE06": -9.7, "HISS": -11.7, "r²SCAN": -9.3, "r²SCAN+rVV10": -9.2, "RPBE": -8.3}, "spread_in_decades": 3.4, "rate_over_that_with_D_for_every_moving_H": 2.7}, "reverse at 125 °C": {"log10_per_second": {"HSE06": -25.8, "HISS": -29.0, "r²SCAN": -25.0, "r²SCAN+rVV10": -24.9, "RPBE": -23.4}, "spread_in_decades": 5.6, "rate_over_that_with_D_for_every_moving_H": 3.6}, "reverse at 400 °C": {"log10_per_second": {"HSE06": -9.7, "HISS": -11.6, "r²SCAN": -9.3, "r²SCAN+rVV10": -9.2, "RPBE": -8.3}, "spread_in_decades": 3.3, "rate_over_that_with_D_for_every_moving_H": 2.7}}, "electrons_in_HSE06": {"gap of Si, eV": 1.13, "start": {"iao_charges": {"H237": 0.33, "H238": -0.01, "H239": 0.02, "N143": -1.06}}, "top": {"iao_charges": {"H237": 0.28, "H238": 0.29, "H239": -0.11, "N143": -1.12}}, "end": {"iao_charges": {"H237": -0.01, "H238": 0.33, "H239": 0.02, "N143": -1.07}}}, "ends_in_HSE06": {"start": [{"atom": "H237", "bonds_angstrom": {"N143": 1.01}}, {"atom": "H238", "bonds_angstrom": {"H239": 0.743}}, {"atom": "H239", "bonds_angstrom": {"H238": 0.743}}, {"atom": "N143", "bonds_angstrom": {"H237": 1.01, "Si173": 1.712, "Si159": 1.726}, "bond_angles_degrees": [114.9, 117.2, 124.1]}], "end": [{"atom": "H237", "bonds_angstrom": {"H239": 0.744}}, {"atom": "H238", "bonds_angstrom": {"N143": 1.01}}, {"atom": "H239", "bonds_angstrom": {"H237": 0.744}}, {"atom": "N143", "bonds_angstrom": {"H238": 1.01, "Si173": 1.712, "Si159": 1.726}, "bond_angles_degrees": [115.0, 117.4, 124.1]}]}, "near_atoms_in_HSE06_angstrom": {"start": {"H239": [-0.55, -0.75, -0.44], "H238": [0.04, -0.77, 0.01], "H237": [-0.37, 1.27, 0.29], "N143": [-0.75, 2.01, 0.86], "O191": [-0.28, 0.83, -2.51], "O186": [2.4, -1.47, 0.19], "O192": [-3.01, -1.06, 0.13], "O228": [0.87, 0.98, 2.93], "Si159": [-0.26, 2.06, 2.51], "Si147": [2.28, -1.88, -1.39], "O216": [1.45, -1.53, 2.66], "Si173": [-2.2, 2.7, 0.26], "Si183": [1.99, -2.46, 1.46], "Si180": [0.32, -0.44, -3.44], "H148": [1.31, -2.97, -1.37], "O200": [-1.58, -2.96, 1.17], "Si152": [-2.68, -1.84, 1.5], "N135": [-2.4, 2.4, -1.43], "O209": [0.9, -3.54, 0.91], "O235": [-3.51, 2.07, 0.99], "N133": [-1.6, 1.76, 3.55], "O208": [0.21, 3.59, 2.78], "O204": [-2.37, 4.28, 0.62]}, "top, those over 0.1 Å from the start": {"H239": [0.0, 0.0, 0.0], "H238": [0.02, 1.0, 0.11], "H237": [-0.69, 0.51, 0.54], "N143": [-0.79, 1.9, 0.88]}, "end, those over 0.1 Å from the start": {"H238": [-0.36, 1.28, 0.28], "H237": [0.04, -0.77, 0.0]}}, "run_times": ["r²SCAN relaxation in our DFT code (236 atoms): 60 s on 16 vCPUs (AMD EPYC).", "r²SCAN single point with a search for lower states in our DFT code, 4 runs (236 to 238 atoms): 93 to 148 s each on 16 vCPUs (AMD EPYC, Intel Xeon).", "sketches of the reaction's routes from a model of springs: 3 s on 2 vCPUs (AMD EPYC).", "searches for saddles and their ends with a learned potential, and not DFT (238 atoms): 43 s on one shared H100.", "r²SCAN single point in our DFT code, 2 runs (238 atoms): 30 to 45 s each on 16 vCPUs (AMD EPYC, Intel Xeon).", "r²SCAN relaxation of a reaction's end in our DFT code, 4 runs (238 atoms): 71 to 268 s each on 16 vCPUs (AMD EPYC, Intel Xeon).", "search of the reaction's routes with the learned potential PET-MAD (238 atoms): 795 s on 16 vCPUs (Intel Xeon).", "r²SCAN elastic band in our DFT code (238 atoms): 750 s on 16 vCPUs (AMD EPYC).", "HSE06 relaxation in our DFT code (236 atoms): 245 s on 16 vCPUs (AMD EPYC).", "HSE06 single point with a search for lower states in our DFT code, 4 runs (236 to 238 atoms): 27 to 29 s each on one H200.", "HSE06 relaxation of a reaction's end in our DFT code, 2 runs (238 atoms): 12 to 13 s each on one H200.", "HSE06 elastic band in our DFT code (238 atoms): 79 s on one H200.", "HISS single point with a search for lower states in our DFT code, 4 runs (236 to 238 atoms): 42 to 48 s each on one H200.", "RPBE single point with a search for lower states in our DFT code, 4 runs (236 to 238 atoms): 72 to 119 s each on 16 vCPUs (AMD EPYC, Intel Xeon).", "r²SCAN+rVV10 single point with a search for lower states in our DFT code, 4 runs (236 to 238 atoms): 81 to 316 s each on 16 vCPUs (AMD EPYC, Intel Xeon).", "r²SCAN displacements of hydrogen in our DFT code, 3 runs (238 atoms): 320 to 901 s each on 16 vCPUs (AMD EPYC, Intel Xeon)."]}